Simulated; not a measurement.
{"formula": "SrRhTeO6", "space_group": "P312", "property": "piezoelectric response", "method": {"name": "r²SCAN, from the Berry phases and stresses of strained cells, the Born charges and the vibrations at Γ, at 0 K, with those charges from Berry phases, and with the electronic permittivity in HSE06, in its magnetic order and averaged over that order's domains", "program": "dft", "known_error": "In our tests of r²SCAN on three crystals like wurtzite, d₃₃ was 2 to 20% from the measured one, and a soft crystal's coefficients, or those whose electrons' and atoms' parts largely cancel, can be much further off; none of those tests was on a magnet."}, "notes": ["Perturbation theory here doesn't take r²SCAN with spin, so the electronic permittivity, on which k² and g rest in part, is HSE06's. In our tests HSE06's electronic permittivity was 5% below the measured one in MnO, and 7 to 25% below PBEsol+U's in four oxides.", "The coefficients are the independent ones of one structural domain, in Voigt's notation, with x along a and y in the plane of a and b. e is for a held strain, and d for a free crystal. Both change sign in the inverted crystal.", "The values leave out spin–orbit coupling.", "The remaining notes are on the crystal's structure and ground state.", "The magnetic orders were compared without spin–orbit coupling, which is strong on Rh, and can change which is lowest.", "r²SCAN can choose the wrong magnetic order, or give one to a crystal that really has none."], "caution": "The crystal's structure or ground state is in some doubt; see the notes after the results.", "values": {"largest_longitudinal_e_C_per_m2": 0.18, "largest_longitudinal_d_pC_per_N": 2.0, "largest_shear_d_pC_per_N": 4.4, "size_of_hydrostatic_d_pC_per_N": 0.0, "largest_longitudinal_g_mV_m_per_N": 19.9, "largest_thickness_coupling_k2_percent": 0.1, "largest_shear_thickness_coupling_k2_percent": 0.7, "largest_clamped_film_e31f_C_per_m2": 0.28, "largest_harvesting_figure_GPa": 0.78, "e_C_per_m2": {"e14": -0.03, "e22": -0.18}, "d_pC_per_N": {"d14": -2.4, "d22": -2.0}, "elastic_constants_GPa": {"C11": 221, "C12": 112, "C13": 57.6, "C33": 109, "C44": 38.7, "C15": -16.6}}, "structure": {"cell": {"a": 5.209, "c": 5.4}, "sites": [["Sr", "1a", 0, 0, 0], ["Rh", "1d", "1/3", "2/3", 0.5], ["Te", "1f", "2/3", "1/3", 0.5], ["O", "6l", 0.3778, 0.0073, 0.7012]], "relaxed_in": "r²SCAN", "starting_structure": "a calculated one, made by putting other elements into a structure from the Materials Project or the Crystallography Open Database and relaxing it with the learned potential PET-OMat"}, "ground_state": {"method": "r²SCAN", "program": "dft", "energy_above_hull_meV_per_atom": 9, "magnetic_order": "ferromagnetic", "kind_of_order_is_decided_in_this_method": false}, "notes_on_the_results": {"notes": ["The longitudinal e is largest in size along the lattice's [1 −1 0], at −0.18 C/m². Of that, +0.08 comes from the electrons with the atoms held, and −0.26 from the atoms' shifts, to which the vibration at 474 cm⁻¹ (85% O and 13% Rh, by kinetic energy) gives −0.28.", "A plate's most nearly longitudinal thickness vibration has a coupling k² of up to 0.1%, with the plate's normal along the lattice's [1 −1 0]. Along it, the static permittivity with the cell held is 11.5, and the stiffness against stretching is 221 GPa. A shear thickness vibration's k² is up to 0.7%, with the normal along (x, y, z) = (−0.94, 0.00, 0.33). Its motion is along (x, y, z) = (0.00, 1.00, 0.00), with an e of 0.17 C/m² in size and a stiffness at zero field of 42.3 GPa. The static permittivity along that normal is 11.0.", "In a film that its substrate holds in the plane, the transverse coefficient e₃₁,f, which is the charge on its faces for a stretch in the plane, is up to 0.28 C/m² in size, with the film's normal along the lattice's [1 −1 0]. With that normal, e₃₁,f is +0.28 C/m² for a stretch along (x, y, z) = (0.49, 0.85, −0.17), against +0.04 for one across that. Of the +0.28, −0.18 comes from the electrons with the atoms held, and +0.46 from the atoms' shifts, to which the vibration at 474 cm⁻¹ (85% O and 13% Rh, by kinetic energy) gives +0.54. The harvesting figure e₃₁,f²/ε is up to 0.78 GPa, with the normal along the lattice's [1 −1 0], where the film's relative permittivity is 11.5.", "In size, the largest longitudinal d is 2.0 pC/N, along the lattice's [1 −1 0]. The largest voltage coefficient g of a plate with electrodes on its faces, which is d over the free crystal's permittivity, both along its normal, is 19.9 mV m/N, along the lattice's [1 −1 0]. The largest shear coefficient of any cut is 4.4 pC/N in size, with the field along (x, y, z) = (−0.96, 0.00, 0.26), and the shear in a plane that contains the field. The crystal isn't polar, so an equal pressure on all sides gives no polarisation.", "For comparison, the crystal was relaxed again and calculated wholly in PBEsol, with a U of 3.5 eV on Rh. Its volume there is 0.8% smaller. Its gap on the k-mesh is then 0.63 eV. That gives a largest longitudinal e of 0.41 C/m² and d of 3.0 pC/N. That relaxation, and any run in PBEsol with phonons or Berry phases, count in this record's times, but not in its values.", "The remaining notes are on the crystal's structure and ground state.", "The magnetic order is undecided, since the lowest states are too close to rank with confidence.", "A distortion to a lower symmetry strains the crystal by up to 1.4% and shifts atoms by up to 0.05 Å, which is averaged out in the structure that is given.", "Without a U, the gap in r²SCAN of a compound with moments on an open d shell can be several times too narrow."]}, "run_times": {"this_property": ["r²SCAN finite-difference Γ-point phonons with their ground state (9 atoms, 300 k-points, spin-polarised): 4.9 min on 16 vCPUs (AMD EPYC).", "r²SCAN single point with Berry-phase polarisation, 37 runs (9 atoms, spin-polarised): from 13 s (7×7×7 k-mesh) to 45 s (9×9×9 k-mesh) on 16 vCPUs, summing to 14 min.", "HSE06 single point (9 atoms, 60 k-points, spin-polarised): 33 s on 16 vCPUs (AMD EPYC).", "HSE06 DFPT permittivity and Born charges with their ground state (9 atoms, 60 k-points, further k-points of its own for the field's response, spin-polarised): 4.9 min on 16 vCPUs (AMD EPYC).", "PBEsol+U single point, 5 runs (9 atoms, spin-polarised): from 7 s (45 k-points, light settings) to 36 s (384 k-points) on 4 vCPUs (AMD EPYC), summing to 72 s.", "PBEsol+U search for the lowest filling of the orbitals, 2 runs (9 atoms, 3×3×3 k-mesh, spin-polarised, light settings): 8 to 25 s each on 4 vCPUs (AMD EPYC).", "PBEsol+U relaxation, 2 runs (9 atoms, spin-polarised): 15 s (300 k-points, 2 steps) and 19 s (144 k-points, 9 steps) on 16 vCPUs (AMD EPYC).", "PBEsol+U single point with band energies (9 atoms, 300 k-points, bands at 273 k-points, spin-polarised): 21 s on 16 vCPUs (AMD EPYC).", "PBEsol+U single point with band energies (9 atoms, 300 k-points, bands at 13 k-points, spin-polarised): 34 s on 4 vCPUs (AMD EPYC).", "PBEsol+U DFPT Γ-point phonons, permittivity and Born charges with their ground state (9 atoms, 300 k-points, further k-points of its own for the field's response, spin-polarised): 91 s on 16 vCPUs (AMD EPYC).", "PBEsol+U single point with Berry-phase polarisation, 9 runs (9 atoms, 9×9×9 k-mesh, spin-polarised): 20 to 41 s each on 16 vCPUs, summing to 4.3 min.", "Together these used 8.5 vCPU-hours."]}}